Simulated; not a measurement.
{"formula": "Rb3Ag(SeO4)2", "space_group": "P-3m1", "property": "effective masses", "method": {"name": "r²SCAN without spin–orbit coupling or phonons, as the bare bands' conductivity masses, averaged over each edge's carriers at 300 K", "program": "The DFT code and BoltzTraP2 26.3.1", "known_error": "We have no test on bands as narrow as its holes', whose masses depend strongly on the functional, and whose real carriers often hop as small polarons, while in our tests the electrons' masses of 12 semiconductors were 8% off HSE06's."}, "notes": ["A carrier's mass is the harmonic mean over directions.", "The distance to the next band is the least at one k-point, among the states within 0.1 eV of the edge.", "The remaining notes are on the crystal's structure and ground state.", "r²SCAN puts Cu's and Ag's filled d levels too high, so such a compound's gap is typically 0.8 to 1.5 eV too narrow, and can close."], "caution": "Some of these results are doubtful; see the notes after them.", "structure": {"cell": {"a": 6.014, "c": 7.818}, "sites": [["Rb", "1a", 0, 0, 0], ["Rb", "2d", "1/3", "2/3", 0.3335], ["Ag", "1b", 0, 0, 0.5], ["Se", "2d", "1/3", "2/3", 0.7742], ["O", "2d", "1/3", "2/3", 0.9828], ["O", "6i", 0.1843, 0.8157, 0.6986]], "relaxed_in": "r²SCAN", "starting_structure": "a calculated one from the Alexandria database"}, "values": {"electron_mass_mₑ": 0.5, "electron_masses_by_direction_mₑ": {"in the ab plane": 0.45, "along c": 0.65}, "electron_density_of_states_mass_mₑ": 0.5, "effective_density_of_conduction_states_at_300_K_per_cm3": 8.8e+18, "conduction_bottom_at": "Γ", "distance_to_the_next_conduction_band_eV": 1.75, "hole_mass_mₑ": 5.1, "hole_masses_by_direction_mₑ": {"in the ab plane": 4.1, "along c": 10}, "hole_density_of_states_mass_mₑ": 15, "effective_density_of_valence_states_at_300_K_per_cm3": 1.5e+21, "valence_top_at": "M", "distance_to_the_next_valence_band_eV": 0.0}, "ground_state": {"method": "r²SCAN", "program": "dft", "energy_above_hull_meV_per_atom": 14, "magnetic_order": "none"}, "notes_on_the_results": {"notes": ["With spin–orbit coupling the valence top is at A, so the holes' masses may differ from these."]}, "run_times": {"this_property": ["r²SCAN single point with band energies (14 atoms, 36 k-points, bands at 38 k-points): 12 s on 4 vCPUs (Intel Xeon).", "r²SCAN single point with band energies, 4 runs (14 atoms, 36 k-points): from 7 s (bands at 248 k-points) to 22 s (bands at 320 k-points) on 16 vCPUs, summing to 56 s.", "BoltzTraP2, band interpolation and Boltzmann transport (14 atoms, 5 bands, 476 irreducible k-points): 5 s on 4 vCPUs (AMD EPYC).", "Together these used 16 vCPU-minutes."]}}